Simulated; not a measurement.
{"formula": "PuRhH4", "space_group": "Cmcm", "property": "magnetic ground state among collinear orders", "method": {"name": "r²SCAN", "program": "dft", "known_error": "On compounds of Ce, Yb and the actinides in our tests, it told rightly whether a magnet has a net moment or is an antiferromagnet in 29 of 41, and gave moments to 30 of 43 that have no magnetic order."}, "notes": ["The moments are spins alone, and a site's is that within a sphere whose radius is about 0.4 of its atom's shortest bond.", "The values with spin–orbit coupling rest on a further run, with no atom moved and the spins started along c. All the others leave it out. A small change in an actinide's spin doesn't show that the coupling matters little.", "The polarisation is averaged over about 0.1 eV.", "A partly filled 5f shell has several states in r²SCAN, and a calculation can end in one that is up to 0.1 eV per atom above the lowest, with another gap and another ranking of the magnetic orders. In our tests, r²SCAN's volumes for metals with moments on plutonium ran from 6% too small to 10% too large.", "The moments on plutonium are the spins alone, without the orbital moment, which opposes the spin and is usually as large or larger. The real moments on plutonium, and their order, may be quite different, and in many such metals they vanish. With five 5f electrons plutonium's real moment is about 1 μB at most, and with six it is zero, so a larger spin here doesn't mean a larger real moment.", "DFT can miss strong correlation in the 5f bands of plutonium, so the real states at the Fermi level may be quite different.", "r²SCAN can give a metal moments that are too large, or that the real one lacks, and can choose the wrong order."], "caution": "Some of these results are doubtful; see the notes after them.", "values": {"magnetic_order": "ferromagnetic", "kind_of_order_is_decided_in_this_method": true, "net_moment_μB_per_formula_unit": 5.48, "magnetisation_T": 1.1, "site_moments_μB": {"Pu": 4.53, "Rh": 0.12}, "spin_polarisation_at_fermi_level_percent": 5, "with_spin_orbit": {"sizes_of_spin_moments_μB": {"Pu": 4.34}, "net_spin_moment_μB_per_formula_unit": 5.32}, "without_it_on_the_same_k_points": {"sizes_of_spin_moments_μB": {"Pu": 4.53}, "net_spin_moment_μB_per_formula_unit": 5.49}, "list_of_orders": [{"order": "parallel spins", "energy_meV_per_magnetic_atom": 0}, {"order": "spins opposed in all of the Pu–Pu pairs at 3.83 Å, half at 4.10 Å, half at 4.25 Å and half at 6.40 Å", "energy_meV_per_magnetic_atom": 9.9}, {"order": "spins opposed in none of the Pu–Pu pairs at 3.83 Å, none at 4.10 Å, all at 4.25 Å and all at 6.40 Å", "energy_meV_per_magnetic_atom": 12.3}, {"order": "spins opposed in none of the Pu–Pu pairs at 3.83 Å, half at 4.10 Å, half at 4.25 Å and none at 6.40 Å", "energy_meV_per_magnetic_atom": 12.8}]}, "structure": {"cell": {"a": 3.804, "b": 12.237, "c": 4.981}, "sites": [["Pu", "4c", 0, 0.3668, 0.25], ["Rh", "4c", 0, 0.0998, 0.25], ["H", "4a", 0, 0, 0], ["H", "4c", 0, 0.5923, 0.25], ["H", "8f", 0, 0.1941, 0.5055]], "relaxed_in": "r²SCAN", "starting_structure": "a calculated one from the Alexandria database"}, "ground_state": {"method": "r²SCAN", "program": "dft", "energy_above_hull_meV_per_atom": 0}, "notes_on_the_results": {"notes": ["By their coarse meshes of k-points, the list's energies can be several meV off.", "This is the lowest state found from nine collinear starts. The list's distances and energies, per Pu, are from rougher runs with fewer k-points, on the structure relaxed from parallel spins. The list leaves out further states, from +14.5 up.", "Spin–orbit coupling takes the ground state's density of states at the Fermi level from 0.48 to 0.33 per eV per atom."]}}